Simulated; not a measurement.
{"formula": "Ac(HF)(BF4)2F", "space_group": "P2_1/m", "property": "spin–orbit splittings at the band edges", "method": {"name": "r²SCAN with spin–orbit coupling", "program": "dft", "known_error": "In our tests on 11 semiconductors with no atom heavier than tellurium, r²SCAN's split-off energies were typically 5% under the measured ones (in Carrier and Wei, arXiv:cond-mat/0403409), while its gaps are usually too narrow, and its spin splittings have had only one test against measurement (Sakano et al., arXiv:1205.3005)."}, "notes": ["The bands, and so the gap, were made self-consistent with spin–orbit coupling, with no atom moved.", "The crystal has an inversion, which with time reversal keeps every level twofold, so no band's spins are split.", "Coordinates of k are in the reciprocal axes of the conventional cell.", "The remaining notes are on the crystal's structure and ground state.", "The gap of a halide in r²SCAN is typically 25 to 35% too narrow, by our tests."], "structure": {"cell": {"a": 7.436, "b": 6.179, "c": 8.927, "beta": 112.6}, "sites": [["Ac", "2e", 0.2385, 0.25, 0.1603], ["B", "2e", 0.4226, 0.25, 0.8088], ["B", "2e", 0.7403, 0.25, 0.5488], ["H", "2e", 0.9474, 0.25, 0.3734], ["F", "2a", 0, 0, 0], ["F", "2e", 0.2868, 0.25, 0.8847], ["F", "2e", 0.3326, 0.25, 0.6444], ["F", "2e", 0.5872, 0.25, 0.3964], ["F", "2e", 0.9183, 0.25, 0.5302], ["F", "2e", 0.9589, 0.25, 0.2697], ["F", "4f", 0.2723, 0.5653, 0.3647], ["F", "4f", 0.4569, 0.5652, 0.1356]], "relaxed_in": "r²SCAN", "starting_structure": "a guess, made by putting other elements into another crystal's structure, and relaxing or resizing it with learned potentials"}, "values": {"r²SCAN_gap_without_the_coupling_eV": 8.71, "r²SCAN_gap_with_the_coupling_eV": 8.69, "valence_top_at": "zone-boundary point k = (0.5, 0, 0)", "conduction_bottom_at": "Γ", "valence_spin_splitting_meV": 0, "valence_spin_splitting_coefficient_α_eV_Å": 0, "conduction_spin_splitting_meV": 0, "conduction_spin_splitting_coefficient_α_eV_Å": 0}, "ground_state": {"method": "r²SCAN", "program": "dft", "energy_above_hull_meV_per_atom": 0, "magnetic_order": "none"}, "notes_on_the_results": {"notes": ["Without the coupling, neither edge is a threefold level that lies clear of the other bands, so no split-off energy is given."]}, "run_times": {"this_property": ["r²SCAN+SOC single point with band energies (28 atoms, 24 k-points, with a search for the band edges): 16 min on 16 vCPUs (Intel Xeon)."]}}